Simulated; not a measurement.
{"material": "amorphous Al₇₄Hf₁₆Lu₁₀ oxide", "nominal_atomic_percent": {"Al": 28.68, "Hf": 6.2, "Lu": 3.88, "O": 61.24}, "how_its_cells_were_made": "The learned potential PET-MAD-S 1.6 cooled 6 melts of about 99 atoms (starting temperature 3100 to 3400 K) at 69 to 76 K/ps, with its pressure corrected to DFT's, to 45% of their starting temperature, and then to 300 K in a few ps. VASP, in r²SCAN+rVV10 without spin, then relaxed each glass's atoms and volume at 0 K. Springs kept the hot anions from pairing. So fast a quench leaves more disorder than a real glass has, and the composition may really crystallise or unmix.", "cell": "Number 4 of 6. One cell's values scatter about the glass's.", "atoms_in_the_cell": {"Al": 29, "Hf": 7, "Lu": 3, "O": 62}, "structure": {"method": "A learned potential's quench, last relaxed in r²SCAN+rVV10 by our DFT code.", "cubic_cell_side_angstrom": 10.46, "positions_angstrom": {"Al": [[4.02, 10.11, 6.15], [6.21, 9.92, 2.44], [0.74, 2.61, 8.04], [0.23, 5.71, 4.8], [6.84, 6.77, 2.2], [4.53, 6.19, 10.12], [4.72, 3.11, 0.56], [2.5, 1.97, 5.84], [5.44, 5.02, 4.66], [6.77, 4.34, 8.58], [4.32, 2.86, 3.53], [0.41, 8.86, 1.07], [3.4, 9.09, 9.26], [10.45, 5.81, 1.92], [8.32, 4.87, 3.5], [1.35, 10.11, 7.81], [8.03, 3.39, 0.56], [9.88, 4.89, 9.59], [1.53, 6.99, 9.64], [5.25, 2.84, 6.35], [2.24, 1.27, 10.29], [2.39, 4.3, 10.33], [3.38, 8.27, 1.72], [7.85, 6.42, 6.23], [6.34, 8.38, 10.21], [6.87, 9.95, 5.45], [9.05, 3.89, 6.38], [7.88, 1.57, 7.7], [2.76, 5.37, 2.93]], "Hf": [[5.29, 7.34, 7.15], [9.11, 8.14, 3.51], [2.0, 7.92, 4.54], [7.56, 1.92, 3.82], [8.4, 0.05, 0.39], [9.34, 8.27, 8.57], [9.93, 0.14, 5.45]], "Lu": [[2.32, 5.32, 6.69], [2.96, 0.44, 2.68], [10.39, 2.73, 2.16]], "O": [[9.12, 1.96, 0.52], [7.54, 0.74, 2.22], [0.44, 6.98, 3.31], [3.25, 10.34, 10.45], [9.61, 1.52, 3.95], [5.56, 9.25, 6.35], [7.76, 7.73, 7.36], [5.85, 6.94, 0.73], [2.61, 5.67, 9.1], [1.26, 0.79, 6.23], [8.02, 8.19, 10.0], [6.49, 2.78, 7.62], [5.06, 8.34, 8.97], [6.41, 9.85, 0.62], [4.18, 1.44, 6.27], [5.55, 5.71, 8.66], [0.36, 9.25, 4.37], [4.07, 4.79, 0.6], [8.38, 9.19, 5.07], [6.31, 3.36, 10.36], [8.62, 6.41, 2.24], [1.7, 4.77, 1.59], [1.67, 8.53, 8.84], [10.32, 6.46, 8.87], [8.32, 4.18, 9.4], [0.63, 7.11, 0.73], [1.51, 1.52, 1.43], [9.45, 9.32, 1.96], [0.82, 3.81, 9.36], [8.19, 3.67, 4.89], [2.81, 2.17, 4.12], [2.02, 5.36, 4.52], [6.59, 5.46, 3.34], [3.07, 9.68, 4.74], [4.22, 4.57, 3.39], [4.46, 4.4, 6.15], [9.7, 4.56, 0.85], [4.54, 2.09, 2.0], [5.77, 2.96, 4.59], [3.23, 7.06, 2.97], [3.57, 7.2, 6.33], [1.86, 9.15, 2.02], [3.31, 7.56, 0.1], [10.16, 9.58, 10.07], [2.08, 3.15, 7.02], [7.9, 0.39, 8.91], [6.18, 6.36, 5.65], [6.1, 0.3, 4.11], [7.93, 3.4, 2.38], [7.87, 4.96, 7.17], [10.15, 9.64, 7.29], [8.87, 6.32, 4.82], [1.22, 1.12, 8.85], [7.77, 0.94, 6.02], [9.47, 2.46, 7.4], [0.94, 7.07, 5.96], [3.23, 2.72, 10.07], [3.16, 9.9, 7.64], [0.11, 4.66, 6.25], [10.14, 4.61, 3.37], [7.03, 8.35, 2.94], [4.5, 9.45, 2.31]]}}, "density": {"method": "The volume that VASP's r²SCAN+rVV10 gave after the learned potential's quench.", "known_error": "It was 4% from the measured density (root mean square) in 45 oxide glasses and dense films.", "g_per_cm3": 5.15}, "thermal_conductivity": {"method": "Calculated by the harmonic theory of Allen and Feldman, in r²SCAN+rVV10 without spin, by our plane-wave PAW DFT code. That relaxed the cell's atoms again at its volume, to 0.003 eV/Å, and found its force constants by perturbation theory, at 500 eV and Γ. They were interpolated to 4×4×4 wavevectors, with the long-ranged forces of the Born charges. A mode's diffusivity sums its couplings to the others by the heat flux, and we gave that sum's delta function a Gaussian's standard deviation of 1.4 meV, which is four spacings of the lower half of the modes. The modes have Bose–Einstein statistics, and the structure is frozen at every temperature. Anharmonicity, the long free paths of sound waves, any electrons' heat and a film's interfaces are left out.", "known_error": "It usually reads low, and it failed its check on films. For about 55 bulk oxide glasses at room temperature, it gave a median 0.8 of the measured value, and 0.65 to 1.1 for eight in ten. About a quarter of those were measured as diffusivities, which we multiplied by our own heat capacities. For 19 oxide and nitride films the median was 0.8 too, but that range was 0.5 to 1.6, and it predicted the changes between one laboratory's films no better than assuming none. In–Zn and In–Ga–Zn oxides read 0.45 to 0.75, and no oxide of Hf or Zr could be checked. Other temperatures are nearly unchecked, and the cold values can be much lower still, as Si₃N₄'s was at 100 K.", "at_300_k_w_per_m_k": 1.02, "along_x_y_and_z_at_300_k_w_per_m_k": [1.09, 1.0, 0.97], "by_temperature_w_per_m_k": {"100 K": 0.388, "150 K": 0.612, "200 K": 0.79, "250 K": 0.924, "300 K": 1.02, "400 K": 1.15, "500 K": 1.23, "600 K": 1.27}}, "dielectric_response": {"method": "Perturbation theory in r²SCAN+rVV10 by our DFT code, on a shifted 2×2×2 mesh, with the ions' part from the harmonic modes at Γ. One soft mode can dominate that part in a cell.", "known_error": "These weren't themselves checked against measurements. In 356 oxide cells both constants were a median 2% above those of a method in VASP, whose static constant erred by about 25% against measured oxides. That one was 1.6 to 1.8 times too high for five of nine films with much La or Zr, and only 0.4 to 0.6 of the four highest measured constants, those of Nb₂O₅, SrTa₂O₆, LaLuO₃ and a bismuth borate.", "electronic_dielectric_constant": 3.21, "static_dielectric_constant": 10.5, "mean_born_charges_e": {"Al": 2.8, "Hf": 4.55, "Lu": 3.62, "O": -2.0}}, "run_times": ["r²SCAN+rVV10 relaxation, perturbation theory with a field and Allen–Feldman sums in our DFT code (101 atoms): 428 s on 16 vCPUs (AMD EPYC)."]}